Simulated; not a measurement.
{"formula": "Zr3Ti2", "space_group": "C2/c", "property": "electric field gradients and quadrupole couplings", "method": {"name": "r²SCAN", "program": "dft", "known_error": "In our tests on 74 crystals, 83 quadrupole couplings of various elements lay typically 10% from the measured ones, and within 25% four times in five, though small ones can be far off."}, "notes": ["The gradients are for atoms at rest. Vzz is the tensor's principal value of largest size. A coupling is the size of eQVzz/h, for the isotope's tabulated quadrupole moment Q (Stone, IAEA, INDC(NDS)-0833, 2021). A site's number counts its element's sites in the structure's order."], "caution": "Some of these results are doubtful; see the notes after them.", "values": {"sites": {"Zr1": {"Vzz_1e21_V_per_m2": 4.72, "asymmetry": 0.85, "isotope": "91Zr", "quadrupole_coupling_size_MHz": 20.1, "highest_NQR_line_MHz": 5.44}, "Zr2": {"Vzz_1e21_V_per_m2": 4.9, "asymmetry": 0.57, "isotope": "91Zr", "quadrupole_coupling_size_MHz": 20.9, "highest_NQR_line_MHz": 5.93}, "Ti": {"Vzz_1e21_V_per_m2": -1.99, "asymmetry": 0.78, "Vzz_axis": "towards a neighbouring Zr", "isotope": "49Ti", "quadrupole_coupling_size_MHz": 11.9, "highest_NQR_line_MHz": 2.38}}}, "structure": {"cell": {"a": 10.365, "b": 5.416, "c": 7.952, "beta": 109.59}, "sites": [["Zr", "4e", 0, 0.2029, 0.25], ["Zr", "8f", 0.1861, 0.1655, 0.6452], ["Ti", "8f", 0.1076, 0.343, 0.9586]], "relaxed_in": "r²SCAN", "starting_structure": "a calculated one from the Alexandria database"}, "ground_state": {"method": "r²SCAN", "program": "dft", "energy_above_hull_meV_per_atom": 56, "magnetic_order": "none"}, "notes_on_the_results": {"notes": ["At Zr1 and Zr2, a coarser mesh of k-points may change the gradient by up to a quarter, or by 0.04 × 10²¹ V/m² where it is small.", "Where the asymmetry is near 1, Vzz's sign and axis say little."]}, "run_times": {"this_property": ["r²SCAN single point with electric field gradients, 2 runs (10 atoms): 12 s (960 k-points) and 37 s (1,920 k-points) on 16 vCPUs (AMD EPYC)."]}}